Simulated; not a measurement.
{"formula": "V5MoCr4", "space_group": "P4/mmm", "property": "orbital make-up of the electronic states", "method": {"name": "r²SCAN, with Löwdin's projections of the states", "program": "our DFT code", "known_error": "In our tests on 61 crystals, our DFT code and VASP agreed within 0.05 eV on a centre and 1 point on a share nine times in ten, but another choice of orbitals often changes a share by 10 to 60% of itself, and typically moves a centre by 0.1 eV, or by 0.3 for an early metal's d and 0.7 for a metal's p."}, "notes": ["Our DFT code projects the states on free atoms' orbitals, made orthogonal by Löwdin's method, and our own script averages over energy, so counts and shares are approximate.", "A shell's centre is the mean energy of the middle 80% of its filled states, over all its element's atoms, and its marks are the means around their 10% and 90% points. Its count includes its share of the bonds, so a formally empty shell has one too.", "Energies are from the Fermi level, and states are counted down to −17 eV. A shell may have gaps between its marks, so its centre is a mean and needn't be a level. Weight in a distant band can pull a mark far out, and the centre too.", "Densities of states are of both spins, and are converged to about 5%, except beside narrow peaks and in dips. Those at the Fermi level are averaged over about 0.1 eV, so beside a steep edge they take in its tail.", "The rest of the states lies in shells that aren't named, such as most elements' outer s, or in no orbital, as between the atoms. Most metals' empty p shells aren't projected on, so their neighbours' counts and shares take in part of that weight.", "The remaining notes are on the crystal's structure and ground state.", "r²SCAN puts the magnetic metals Cr, Fe and Co too low in energy beside many of their compounds, so one that has been made can seem unstable, most of all where that element is among its competing phases.", "r²SCAN can give a metal moments that are too large, or that the real one lacks, and can choose the wrong order."], "values": {"filled_shells": {"V 3d": {"electrons_per_atom": 3.9, "centre_eV": -1.57, "lower_mark_eV": -3.2, "upper_mark_eV": -0.3}, "Mo 4d": {"electrons_per_atom": 5.4, "centre_eV": -2.25, "lower_mark_eV": -3.9, "upper_mark_eV": -0.6}, "Cr 3d": {"electrons_per_atom": 5.2, "centre_eV": -1.6, "lower_mark_eV": -3.1, "upper_mark_eV": -0.4}}, "states_at_the_fermi_level_per_eV_per_atom": 0.89, "mean_states_per_eV_per_atom_in_ranges_from_the_fermi_level": {"−1.5 to 0 eV": 1.64, "−0.3 to 0 eV": 1.18, "0 to 0.3 eV": 0.71, "0 to 1.5 eV": 0.51}, "shares_at_the_fermi_level_percent": {"V 3d": 49, "Cr 3d": 28, "Mo 4d": 6, "the rest": 17}, "states_at_the_fermi_level_per_eV_per_atom_of_its_element": {"V 3d": 0.87, "Mo 4d": 0.51, "Cr 3d": 0.63}}, "structure": {"cell": {"a": 2.97, "c": 14.837}, "sites": [["V", "1a", 0, 0, 0], ["V", "2g", 0, 0, 0.196], ["V", "2g", 0, 0, 0.3944], ["Mo", "1d", 0.5, 0.5, 0.5], ["Cr", "2h", 0.5, 0.5, 0.0987], ["Cr", "2h", 0.5, 0.5, 0.296]], "relaxed_in": "r²SCAN", "starting_structure": "a calculated one from the Alexandria database"}, "ground_state": {"method": "r²SCAN", "program": "our DFT code", "energy_above_hull_meV_per_atom": 43, "magnetic_order": "antiferromagnetic"}, "notes_on_the_results": {"notes": ["Within 1.5 eV of the Fermi level the density of states, per eV and atom and averaged over about 0.1 eV, is highest (2.08) at −0.90 eV. It stays above half of that from −2.12 to −0.08 eV, which reaches beyond those 1.5 eV. Within 1.5 eV of the Fermi level it is lowest (0.27) at +0.85 eV."]}, "run_times": {"this_property": ["Our DFT code, r²SCAN single point with density of states (20 atoms, 432 k-points, 1,452-point k-mesh for the density of states, spin-polarised): 2.7 min on 16 vCPUs (AMD EPYC)."]}}